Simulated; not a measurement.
{"material": "amorphous Zr₅₃Hf₂₆La₂₁ oxide", "family": "amorphous high-κ oxides", "design": {"base": "Zr", "second": "La", "second_percent": 21, "third": "Hf", "third_percent": 26, "fourth": null, "fourth_percent": 0, "nitrogen": 0}, "nominal_atomic_percent": {"Hf": 8.98, "La": 7.25, "O": 65.46, "Zr": 18.31}, "method": "One cell of this glass, which learned potentials quenched from the melt and DFT then relaxed. One cell's values scatter about the glass's. Springs kept the hot anions from pairing. So fast a quench leaves more disorder than a real glass has, and the composition may really crystallise or unmix. VASP then calculated the cells in r²SCAN+rVV10 at one k-point, without spin. A cell counts as relaxed if no force is over 0.15 eV/Å. A learned potential proposes how the ions follow a strain or a field, and directions in which it slides are pinned. That can leave one cell's modulus a fifth too high. The moduli are Voigt's averages, an upper bound. Neighbours are counted within 1.32 times the cation's usual distance to its three nearest anions, and their means are over the cations. The mean bond length averages each kind of bond's median. The formation energy is from the elements' crystals and molecules, whose runs had their own cutoff and k-meshes, with no correction. The electrons' responses are plain r²SCAN's. The spectrum is of independent electrons on a finer mesh, with the empty bands raised by HSE06's shift. Tauc's line is fitted where α is 30,000 to 200,000 per cm, and no gap is given where it ends well below the cells' lowest transitions. The index is at 633 nm, from ε∞ in a finite field, with that spectrum's dispersion.", "check_against_measurements": {"summary": "Against measurements on dense films and bulk glasses of oxides and oxynitrides, this method's mean error, and its root-mean-square error in a change, were: density 1% low and 5% (45 cases); Young's modulus 18% low and 21% (29 cases); index 1% high and 3% (34 cases); dielectric constant κ 3% low and 37% (76 cases); Tauc gap 13% low and 23% (31 cases, and 1 with no value). Over amorphous materials of all sorts, they were 1% high and 2% for 50 bond lengths, and 1% high and 13% for 53 coordination numbers. No formation energy or thermal conductivity was compared.", "properties": {"density": {"bar": "met", "least_change_taken_as_resolved": "12%"}, "Young's modulus": {"bar": "missed, with an error in a change of 21% (23% among films), against a bar of 11% and 64% for predicting no change", "least_change_taken_as_resolved": "26%"}, "refractive index": {"bar": "missed, with an error in a change of 4.1% among films, against a bar of 3.5% and 19% for predicting no change", "least_change_taken_as_resolved": "7%"}, "dielectric constant κ": {"bar": "missed, with an error in a change of 37% (45% among films), against a bar of 15% and 90% for predicting no change", "least_change_taken_as_resolved": "57%"}, "Tauc gap": {"bar": "missed, with an error in a change of 23%, against a bar of 9% and 39% for predicting no change", "least_change_taken_as_resolved": "26%"}, "mean bond length": {"bar": "missed, with an error in a change of 2.7% among films, against a bar of 2% and 22% for predicting no change", "least_change_taken_as_resolved": "4%"}, "mean coordination number": {"bar": "missed, with an error in a change of 13% (15% among films), against a bar of 10% and 69% for predicting no change", "least_change_taken_as_resolved": "17%"}}}, "known_limit": "In the comparison with measurements, five of nine films with much La or Zr had a calculated κ of 1.6 to 1.8 times the measured one, though two of LaLuO₃ had a third too little. So a rise in κ that comes from adding either may not be real.", "atoms_in_the_cell": {"Hf": 9, "La": 8, "O": 66, "Zr": 18}, "density_g_per_cm3": 6.664, "youngs_modulus_gpa": 107.82, "mean_coordination": 6.571, "mean_bond_length_angstrom": 2.206, "formation_energy_ev_per_atom": -3.719, "static_dielectric_constant": 23.8, "refractive_index": 2.127, "tauc_gap_ev": 5.294, "bulk_modulus_gpa": 99.434, "shear_modulus_gpa": 40.863, "electronic_dielectric_constant": 4.383, "hse06_gap_between_levels_at_gamma_ev": 5.115, "failures": [], "structure_from_the_learned_potential": {"cubic_cell_side_angstrom": 11.084, "positions_angstrom": {"Hf": [[11.002, 5.076, 10.316], [6.965, 9.852, 0.607], [8.947, 10.764, 8.549], [9.954, 5.195, 6.383], [0.292, 10.189, 10.725], [1.945, 4.118, 6.295], [4.72, 4.009, 1.045], [5.07, 5.919, 6.419], [0.56, 10.53, 6.66]], "La": [[7.138, 1.418, 5.95], [7.37, 4.991, 3.666], [3.515, 10.893, 0.814], [1.862, 7.434, 0.692], [3.845, 2.043, 3.956], [6.577, 8.489, 8.114], [5.466, 9.166, 4.199], [7.427, 4.422, 9.461]], "O": [[6.595, 3.892, 1.829], [1.416, 9.301, 5.162], [6.318, 2.71, 10.711], [10.99, 10.013, 8.715], [9.055, 6.024, 10.108], [10.026, 0.599, 10.376], [0.787, 0.751, 5.024], [6.199, 2.036, 3.747], [8.781, 8.693, 8.905], [4.811, 10.182, 8.331], [10.407, 3.42, 2.435], [10.902, 8.106, 10.506], [5.674, 5.419, 10.793], [1.054, 2.905, 8.658], [1.338, 0.956, 0.175], [5.6, 6.71, 3.139], [1.351, 8.201, 7.609], [7.797, 6.558, 1.735], [4.887, 0.285, 5.583], [10.158, 9.153, 6.535], [6.906, 10.819, 2.471], [10.166, 0.834, 7.22], [0.731, 5.944, 5.742], [7.286, 10.531, 9.801], [4.067, 4.168, 2.975], [1.138, 9.594, 1.541], [9.511, 4.141, 4.657], [5.714, 0.343, 0.345], [3.799, 1.262, 9.518], [9.672, 6.564, 3.961], [2.203, 9.613, 10.258], [8.765, 3.951, 7.469], [8.94, 9.491, 1.118], [1.8, 5.893, 10.101], [3.781, 7.708, 7.031], [1.623, 6.4, 2.913], [9.741, 3.394, 10.163], [5.623, 1.973, 7.702], [0.023, 3.324, 6.445], [3.032, 2.438, 6.231], [10.715, 6.028, 1.124], [3.469, 7.966, 4.224], [3.858, 6.11, 1.217], [3.993, 7.68, 9.865], [6.117, 4.554, 5.522], [5.251, 8.928, 1.423], [9.048, 6.948, 6.718], [8.995, 1.172, 4.443], [7.561, 10.458, 7.097], [4.312, 2.064, 1.524], [10.313, 9.489, 3.695], [3.255, 4.964, 7.687], [5.747, 5.906, 8.286], [3.596, 3.898, 10.441], [6.177, 7.543, 5.896], [10.915, 0.829, 2.569], [7.823, 9.386, 4.272], [3.264, 5.548, 5.291], [10.853, 5.682, 8.29], [1.281, 3.731, 4.224], [7.077, 7.995, 10.808], [2.323, 10.778, 7.545], [8.583, 1.452, 1.506], [8.109, 1.656, 8.642], [0.887, 3.531, 0.279], [3.05, 11.028, 3.092]], "Zr": [[9.076, 7.412, 0.441], [2.233, 2.461, 10.122], [2.178, 7.498, 5.789], [10.446, 7.82, 8.262], [9.238, 8.267, 4.978], [10.089, 2.589, 8.213], [3.13, 9.022, 8.537], [3.959, 0.888, 7.262], [3.631, 6.086, 3.312], [3.862, 5.696, 9.46], [6.121, 1.149, 9.501], [1.13, 10.412, 3.431], [5.858, 6.977, 1.066], [8.927, 10.846, 2.962], [10.694, 2.367, 4.3], [10.518, 2.083, 0.791], [6.593, 1.778, 1.768], [11.07, 5.258, 3.183]]}}, "structure_relaxed_by_dft": {"cubic_cell_side_angstrom": 11.051, "positions_angstrom": {"Hf": [[10.999, 5.067, 10.266], [6.95, 9.829, 0.595], [8.917, 10.723, 8.51], [9.9, 5.177, 6.354], [0.266, 10.153, 10.7], [1.919, 4.089, 6.325], [4.703, 4.0, 1.029], [5.077, 5.896, 6.397], [0.559, 10.48, 6.65]], "La": [[7.122, 1.456, 5.928], [7.335, 4.945, 3.644], [3.499, 10.846, 0.814], [1.852, 7.42, 0.705], [3.802, 2.05, 3.932], [6.55, 8.448, 8.103], [5.409, 9.2, 4.164], [7.418, 4.402, 9.447]], "O": [[6.588, 3.882, 1.782], [1.412, 9.247, 5.163], [6.261, 2.706, 10.659], [10.96, 9.975, 8.694], [9.068, 6.034, 10.03], [9.975, 0.599, 10.327], [0.804, 0.734, 5.019], [6.182, 2.052, 3.721], [8.751, 8.674, 8.906], [4.806, 10.161, 8.32], [10.409, 3.412, 2.423], [10.878, 8.069, 10.466], [5.653, 5.412, 10.758], [1.076, 2.94, 8.6], [1.31, 0.953, 0.159], [5.585, 6.681, 3.129], [1.343, 8.17, 7.593], [7.777, 6.529, 1.722], [4.878, 0.287, 5.55], [10.109, 9.127, 6.54], [6.887, 10.809, 2.439], [10.146, 0.826, 7.204], [0.711, 5.898, 5.699], [7.262, 10.5, 9.763], [4.115, 4.156, 2.983], [1.115, 9.56, 1.544], [9.48, 4.131, 4.616], [5.689, 0.342, 0.328], [3.786, 1.258, 9.478], [9.62, 6.556, 3.982], [2.189, 9.574, 10.245], [8.716, 3.934, 7.445], [8.941, 9.478, 1.101], [1.806, 5.909, 10.05], [3.783, 7.663, 7.045], [1.617, 6.393, 2.923], [9.719, 3.389, 10.133], [5.586, 1.997, 7.667], [11.04, 3.296, 6.409], [3.017, 2.431, 6.211], [10.69, 6.008, 1.123], [3.467, 7.927, 4.242], [3.836, 6.082, 1.217], [4.034, 7.687, 9.866], [6.136, 4.515, 5.53], [5.228, 8.919, 1.439], [9.005, 6.924, 6.735], [8.972, 1.18, 4.433], [7.54, 10.421, 7.054], [4.257, 2.06, 1.498], [10.27, 9.459, 3.733], [3.258, 4.941, 7.673], [5.763, 5.895, 8.261], [3.573, 3.905, 10.4], [6.177, 7.515, 5.864], [10.889, 0.819, 2.565], [7.771, 9.393, 4.236], [3.256, 5.519, 5.295], [10.849, 5.616, 8.231], [1.31, 3.697, 4.225], [7.06, 7.972, 10.783], [2.317, 10.74, 7.538], [8.563, 1.469, 1.487], [8.07, 1.652, 8.599], [0.905, 3.532, 0.262], [3.064, 10.95, 3.099]], "Zr": [[9.056, 7.392, 0.438], [2.235, 2.454, 10.081], [2.164, 7.444, 5.789], [10.41, 7.783, 8.258], [9.149, 8.249, 4.999], [10.054, 2.581, 8.188], [3.125, 8.997, 8.527], [3.942, 0.889, 7.222], [3.616, 6.056, 3.312], [3.871, 5.702, 9.434], [6.083, 1.134, 9.451], [1.126, 10.36, 3.438], [5.834, 6.965, 1.069], [8.904, 10.814, 2.965], [10.685, 2.356, 4.287], [10.491, 2.081, 0.784], [6.575, 1.775, 1.741], [11.026, 5.253, 3.187]]}}, "run_times": ["melt and quench on the learned potential PET-MAD-S 1.6 (with VASP's single points, to correct its pressure), 6 runs (96 to 104 atoms): 6,571 to 11,717 s each on 4 vCPUs (AMD EPYC).", "r²SCAN+rVV10 relaxation in VASP, 6 runs (96 to 104 atoms): 499 to 1,305 s each on 16 vCPUs (AMD EPYC, Intel Xeon).", "r²SCAN response to a field in VASP, 4 runs (99 to 104 atoms): 2,224 to 5,062 s each on 16 vCPUs (AMD EPYC).", "r²SCAN+rVV10 force constants in VASP, 4 runs (99 to 104 atoms): 932 to 1,712 s each on 16 vCPUs (AMD EPYC, Intel Xeon).", "r²SCAN+rVV10 elastic constants in VASP, 6 runs (96 to 104 atoms): 1,156 to 2,658 s each on 16 vCPUs (AMD EPYC, Intel Xeon).", "HSE06 levels in VASP, 4 runs (99 to 104 atoms): 320 to 590 s each on 16 vCPUs (AMD EPYC, Intel Xeon).", "r²SCAN optical spectrum in VASP, 4 runs (99 to 104 atoms): 656 to 1,487 s each on 16 vCPUs (Intel Xeon)."]}